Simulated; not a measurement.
{"material": "amorphous SiO₂/largely crystalline HfO₂ with an oxide layer of 75% Be and 25% Ga", "family": "dipole layers between amorphous silica and largely crystalline hafnia", "design": {"dopant": "Ga", "codopant": "Be", "share": 75}, "added_cations_1e14_per_cm2": {"Be": 5.44, "Ga": 1.81}, "method": "Learned potentials made this structure. NEP89 quenched the two films, and PET-MAD relaxed them, and then, with every mass set to 25 u, melted the middle of the stack at 5000 K, held it at 3200 K for 4.5 ps, cooled it to 1400 K in 9 ps and then to 100 K, and relaxed it. r²SCAN at 500 eV (PAW, Γ point, dipole correction) then relaxed it for up to 12 steps, towards 0.12 eV/Å. Atoms tagged 0 stayed where the potentials put them, and those tagged 2 moved as one body. The undoped stacks' and crystalline oxides' values were calculated beforehand in the DFT code, with the same PAW files. A threshold shift is the vacuum step of a blank, which is the same stack with a layer of HfO₂, less this stack's.", "check_against_measurements": "This method missed its check: for six elements, differences between mean shifts were 0.32 V off, where 0.25 was allowed and predicting no change gives 0.44. That supports a large change's direction, and not its size. The other quantities are unchecked. No measured shift was compared for Be. No measured shift was compared for Ga.", "limits": "There is no silicon channel, gate metal or fixed charge, and the layer was put at the interface by hand. The potentials have no explicit long-range electrostatics. PET-MAD's energies favour large dipoles more than r²SCAN's do, so it probably exaggerates differences between layers. The slab's free faces can set its gap. The melt's height is fixed by an assumed volume for each oxide, which the added thickness mostly repeats.", "note": "This is one small glass. Its step scatters from glass to glass by 0.6 to 1.2 V, depending on the layer, so only the mean of many is a prediction. A state's shares are as the DFT code divides it among the atoms, and another division would give other shares.", "zero_of_the_shifts": "The blank only adds HfO₂ to HfO₂, which should shift nothing, yet its vacuum step lies 0.26 ± 0.05 V from that of the stack with no layer, for an unknown cause. So the zero of these shifts is unsure by about that much, and those from the blank were mostly more negative than the measured ones.", "threshold_shift_of_all_cells_V": {"mean": 0.144, "standard_error": 0.078, "cells": 127, "mean_from_the_stack_with_no_layer": 0.412}, "r2SCAN": {"vacuum_step_hafnia_less_silica_eV": -2.401, "slab_gap_eV": 3.53, "highest_filled_state_shares": {"Si": 0.02, "O": 0.92, "Hf": 0.0, "Ga": 0.0, "Be": 0.05}, "lowest_empty_state_shares": {"Si": 0.0, "O": 0.4, "Hf": 0.6, "Ga": 0.0, "Be": 0.0}, "threshold_shift_V": 0.535, "largest_force_left_eV_per_angstrom": 0.068, "dopants": {"Be": {"effective_coordination_number": 3.3, "oxygen_bond_angstrom": 1.617, "share_of_its_oxygens_on_Si": 0.47, "share_of_its_oxygens_on_Hf": 0.59}, "Ga": {"effective_coordination_number": 4.18, "oxygen_bond_angstrom": 1.898, "share_of_its_oxygens_on_Si": 0.44, "share_of_its_oxygens_on_Hf": 0.44}}, "Si_O_Si_bridges": 42, "oxygens_on_one_Si": 12, "O_O_bonds": 0}, "structure_from_the_learned_potentials": {"cell_angstrom": [10.5, 10.5, 28.0], "elements": "Si O O O O Si O Si O O O O O O O O Si O O O O Si Si O Si Si Si Si O O O O O O O O O Si O O O Si Si O O O Si O Si Si Si Si O O Si O O O O O O O Si Si O O Si Si O Si O O O O O O O Hf O O O O O O Hf Hf Hf Hf Hf Hf Hf O O Hf Hf Hf Hf Hf Hf Hf Hf Hf Hf O O O O O Hf O O O Hf O O Hf O O O O O O O O O O O O O Hf O O Hf O O O O O Hf O O O O O O O Ga O Be O O Be Be O O Be Ga Be O Be O", "tags": "00000110011001011111111110001000100000011011111001110100100101001111111022111212111212111222212111111221221221112122111222122212221122221112211211111111111111111", "positions_angstrom": [[9.438, 1.567, 7.429], [3.667, 6.087, 7.588], [10.252, 8.343, 5.808], [7.912, 2.169, 7.581], [0.241, 3.894, 8.71], [0.91, 9.192, 11.134], [1.322, 0.748, 13.959], [0.986, 3.529, 7.336], [6.335, 0.138, 7.343], [8.702, 3.623, 9.887], [5.621, 7.91, 12.163], [3.45, 8.221, 9.111], [4.907, 9.695, 5.451], [8.086, 1.141, 10.454], [9.073, 8.654, 8.307], [0.805, 3.745, 13.503], [10.335, 3.891, 12.25], [5.806, 0.001, 11.27], [0.174, 4.981, 11.07], [0.007, 10.297, 11.906], [1.8, 8.385, 12.265], [6.324, 7.054, 10.986], [7.43, 0.833, 14.332], [4.062, 3.342, 13.053], [9.845, 4.796, 9.678], [6.342, 1.71, 7.698], [2.511, 9.424, 8.521], [1.383, 8.343, 6.011], [8.754, 7.596, 15.577], [2.467, 2.821, 7.459], [5.47, 8.047, 7.391], [5.261, 2.635, 6.882], [7.327, 1.463, 15.847], [9.355, 0.16, 6.648], [1.267, 4.969, 6.662], [10.402, 2.577, 6.573], [9.43, 6.233, 9.048], [3.481, 10.419, 5.863], [10.253, 1.352, 8.822], [10.355, 8.138, 10.524], [5.416, 6.665, 9.659], [2.72, 5.62, 6.341], [5.542, 2.785, 12.945], [6.648, 3.715, 13.654], [5.822, 1.713, 9.198], [6.771, 5.642, 11.715], [10.388, 0.281, 13.458], [7.583, 8.795, 6.063], [6.082, 9.27, 6.528], [6.452, 1.311, 10.624], [2.06, 7.238, 13.396], [9.102, 7.719, 9.61], [2.229, 6.995, 5.578], [8.947, 1.124, 13.742], [9.071, 9.065, 6.719], [2.196, 9.582, 5.293], [5.559, 3.517, 19.036], [1.453, 8.596, 7.617], [3.56, 4.339, 5.675], [7.705, 7.746, 10.422], [3.37, 10.364, 7.503], [1.766, 9.903, 9.909], [4.518, 7.212, 8.4], [3.714, 2.834, 6.362], [0.576, 8.371, 16.629], [8.942, 4.508, 12.824], [10.205, 8.168, 15.199], [7.431, 4.959, 13.022], [10.249, 2.428, 11.475], [9.359, 2.096, 10.139], [6.071, 2.646, 11.439], [3.457, 1.497, 5.432], [0.324, 9.806, 20.681], [3.828, 2.032, 20.889], [6.018, 1.351, 13.647], [1.816, 0.43, 18.081], [5.549, 8.93, 18.986], [7.326, 0.559, 22.27], [0.593, 2.923, 16.969], [7.322, 9.805, 20.682], [2.284, 4.815, 15.601], [5.374, 6.174, 18.999], [4.657, 5.34, 14.555], [5.574, 6.966, 22.7], [7.043, 5.04, 18.718], [3.826, 0.558, 22.268], [8.902, 2.265, 17.153], [7.576, 9.911, 18.513], [1.942, 6.657, 16.402], [2.075, 8.397, 21.165], [9.075, 3.15, 21.185], [9.073, 4.524, 22.654], [2.076, 1.709, 22.705], [8.521, 5.584, 16.088], [5.575, 8.396, 21.165], [0.342, 9.505, 18.409], [2.529, 2.117, 17.201], [5.792, 2.329, 17.244], [5.446, 7.601, 17.347], [3.743, 4.902, 18.629], [3.611, 9.883, 18.547], [7.324, 5.816, 22.28], [3.824, 5.816, 22.279], [3.901, 8.924, 16.82], [9.074, 6.965, 22.7], [5.573, 9.77, 22.632], [9.095, 8.645, 19.056], [2.073, 4.524, 22.654], [5.576, 3.148, 21.186], [7.147, 1.339, 18.329], [7.31, 5.96, 14.324], [4.31, 1.2, 18.049], [0.324, 5.815, 22.278], [3.914, 6.197, 16.928], [3.823, 4.556, 20.7], [0.326, 0.559, 22.268], [0.619, 7.064, 14.351], [7.075, 9.726, 14.191], [9.202, 3.691, 15.601], [0.324, 4.557, 20.698], [5.574, 4.524, 22.654], [7.325, 4.558, 20.699], [2.081, 8.586, 19.054], [0.325, 2.034, 20.89], [9.078, 9.769, 22.633], [2.074, 6.965, 22.698], [7.282, 3.756, 17.139], [3.825, 7.28, 20.883], [0.324, 7.279, 20.882], [9.075, 8.395, 21.165], [9.285, 3.112, 18.967], [9.43, 0.317, 17.666], [2.077, 3.148, 21.185], [9.076, 1.708, 22.707], [7.324, 7.279, 20.882], [7.327, 2.034, 20.891], [2.204, 3.408, 19.007], [6.867, 6.232, 17.006], [0.281, 4.568, 18.468], [5.578, 1.709, 22.707], [2.076, 9.771, 22.633], [1.892, 5.875, 18.386], [8.978, 5.586, 18.311], [3.82, 9.804, 20.68], [0.121, 5.58, 16.49], [2.875, 7.705, 14.774], [5.474, 9.639, 12.835], [4.028, 9.9, 14.02], [4.086, 8.703, 15.087], [3.155, 1.482, 15.542], [10.014, 9.484, 14.379], [3.685, 4.825, 13.38], [2.828, 0.558, 14.348], [6.96, 9.047, 16.87], [5.606, 7.813, 15.189], [7.061, 8.629, 15.331], [0.582, 3.994, 15.264], [5.762, 6.374, 14.576], [4.134, 3.665, 16.947], [3.882, 4.874, 15.791], [2.664, 5.883, 12.864]]}, "structure_after_r2SCAN": {"cell_angstrom": [10.5, 10.5, 28.0], "elements": "Si O O O O Si O Si O O O O O O O O Si O O O O Si Si O Si Si Si Si O O O O O O O O O Si O O O Si Si O O O Si O Si Si Si Si O O Si O O O O O O O Si Si O O Si Si O Si O O O O O O O Hf O O O O O O Hf Hf Hf Hf Hf Hf Hf O O Hf Hf Hf Hf Hf Hf Hf Hf Hf Hf O O O O O Hf O O O Hf O O Hf O O O O O O O O O O O O O Hf O O Hf O O O O O Hf O O O O O O O Ga O Be O O Be Be O O Be Ga Be O Be O", "tags": "00000110011001011111111110001000100000011011111001110100100101001111111022111212111212111222212111111221221221112122111222122212221122221112211211111111111111111", "positions_angstrom": [[9.438, 1.567, 7.429], [3.667, 6.087, 7.588], [10.252, 8.343, 5.808], [7.912, 2.169, 7.581], [0.241, 3.894, 8.71], [0.928, 9.26, 11.034], [1.537, 0.935, 13.45], [0.986, 3.529, 7.336], [6.335, 0.138, 7.343], [8.732, 3.645, 9.917], [5.836, 7.807, 12.341], [3.45, 8.221, 9.111], [4.907, 9.695, 5.451], [8.152, 1.18, 10.47], [9.073, 8.654, 8.307], [1.016, 3.844, 13.361], [10.486, 3.928, 12.158], [5.929, -0.0, 11.237], [0.268, 5.034, 10.996], [-0.084, 10.283, 11.775], [1.94, 8.581, 12.122], [6.422, 7.043, 10.972], [7.614, 1.045, 14.166], [4.186, 3.532, 12.994], [9.866, 4.813, 9.661], [6.342, 1.71, 7.698], [2.511, 9.424, 8.521], [1.383, 8.343, 6.011], [8.941, 7.874, 15.331], [2.467, 2.821, 7.459], [5.47, 8.047, 7.391], [5.261, 2.635, 6.882], [7.586, 1.689, 15.674], [9.355, 0.16, 6.648], [1.267, 4.969, 6.662], [10.402, 2.577, 6.573], [9.43, 6.233, 9.048], [3.481, 10.419, 5.863], [10.253, 1.352, 8.822], [10.447, 8.113, 10.47], [5.436, 6.741, 9.696], [2.72, 5.62, 6.341], [5.648, 2.932, 12.898], [6.766, 3.845, 13.628], [5.845, 1.717, 9.205], [6.893, 5.6, 11.587], [10.529, 0.5, 13.227], [7.583, 8.795, 6.063], [6.082, 9.27, 6.528], [6.528, 1.347, 10.607], [2.212, 7.433, 13.225], [9.153, 7.727, 9.599], [2.229, 6.995, 5.578], [9.104, 1.362, 13.541], [9.071, 9.065, 6.719], [2.196, 9.582, 5.293], [5.82, 3.772, 18.799], [1.453, 8.596, 7.617], [3.56, 4.339, 5.675], [7.771, 7.798, 10.446], [3.37, 10.364, 7.503], [1.767, 10.002, 9.843], [4.518, 7.212, 8.4], [3.714, 2.834, 6.362], [0.789, 8.582, 16.466], [9.076, 4.491, 12.74], [10.415, 8.449, 15.037], [7.593, 5.022, 12.926], [10.393, 2.455, 11.404], [9.419, 2.125, 10.12], [6.162, 2.7, 11.404], [3.457, 1.497, 5.432], [0.597, 10.085, 20.444], [4.101, 2.311, 20.652], [6.125, 1.512, 13.622], [2.086, 0.712, 17.923], [5.805, 9.185, 18.756], [7.6, 0.839, 22.033], [0.844, 3.188, 16.783], [7.596, 10.084, 20.446], [2.537, 5.081, 15.382], [5.63, 6.422, 18.762], [4.861, 5.69, 14.225], [5.848, 7.245, 22.464], [7.328, 5.312, 18.484], [4.099, 0.837, 22.031], [9.162, 2.519, 16.943], [7.84, 10.184, 18.276], [2.177, 6.904, 16.227], [2.348, 8.676, 20.928], [9.349, 3.429, 20.948], [9.347, 4.803, 22.417], [2.35, 1.989, 22.468], [8.734, 5.826, 15.82], [5.849, 8.675, 20.928], [0.609, 9.786, 18.197], [2.781, 2.368, 16.961], [6.072, 2.6, 17.02], [5.703, 7.844, 17.106], [4.022, 5.134, 18.374], [3.872, 10.143, 18.315], [7.598, 6.095, 22.043], [4.098, 6.096, 22.042], [4.098, 9.131, 16.615], [9.348, 7.244, 22.463], [5.847, 10.05, 22.395], [9.36, 8.929, 18.837], [2.346, 4.803, 22.417], [5.849, 3.427, 20.949], [7.423, 1.618, 18.128], [7.536, 6.168, 14.092], [4.585, 1.426, 17.718], [0.598, 6.095, 22.041], [4.185, 6.422, 16.679], [4.096, 4.835, 20.463], [0.599, 0.839, 22.031], [0.77, 7.331, 14.159], [7.322, 9.925, 13.997], [9.453, 3.934, 15.415], [0.597, 4.837, 20.462], [5.848, 4.804, 22.417], [7.599, 4.837, 20.462], [2.343, 8.847, 18.827], [0.599, 2.314, 20.653], [9.351, 10.048, 22.396], [2.347, 7.245, 22.462], [7.543, 4.049, 16.895], [4.098, 7.559, 20.646], [0.597, 7.558, 20.645], [9.349, 8.674, 20.928], [9.532, 3.385, 18.752], [9.695, 0.579, 17.443], [2.35, 3.428, 20.948], [9.349, 1.987, 22.47], [7.598, 7.558, 20.645], [7.6, 2.313, 20.654], [2.492, 3.666, 18.784], [7.177, 6.536, 16.821], [0.528, 4.841, 18.248], [5.851, 1.988, 22.47], [2.349, 10.05, 22.396], [2.161, 6.124, 18.178], [9.258, 5.863, 18.137], [4.094, 10.084, 20.443], [0.357, 5.832, 16.271], [3.064, 7.907, 14.58], [5.683, 9.698, 12.821], [4.18, 10.088, 13.856], [4.24, 8.934, 14.934], [3.129, 1.64, 15.285], [10.281, 9.87, 14.398], [3.832, 5.055, 13.19], [2.953, 0.749, 14.039], [7.216, 9.306, 16.656], [5.832, 8.089, 14.975], [7.366, 8.827, 15.144], [0.842, 4.244, 15.085], [5.896, 6.83, 13.984], [4.407, 3.894, 16.659], [4.163, 5.193, 15.511], [2.774, 6.074, 12.663]]}, "run_times": ["melt and quench of 2 cells with the learned potential PET-MAD, 64 runs (161 atoms): 1,880 to 5,848 s each on 4 vCPUs (AMD EPYC, Intel Xeon).", "r²SCAN relaxation, 127 runs (161 atoms): 128 to 845 s each on 16 vCPUs (AMD EPYC, Intel Xeon).", "HSE06 single point, 4 runs (161 atoms): 317 to 617 s each on 16 vCPUs (AMD EPYC)."]}